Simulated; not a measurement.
{"formula": "Zn2WO4", "space_group": "C2/c", "property": "point defect", "of": {"defect": "Zn on W's site"}, "method": {"name": "HSE06 supercell at one k-point, with the atoms held where r²SCAN left them after a search in PBEsol, and corrected for its size", "program": "VASP 6.6.1, with our DFT code for the band gap and the permittivities, and pydefect 0.10.1 for the correction"}, "notes": ["Charges from 0 to −2 were calculated, in a supercell of 70 atoms whose images lie 10.2 Å apart. There, at one mean-value k-point, away from Γ, VASP relaxed twelve defect structures with PBEsol, and then, with r²SCAN, the best at each charge that the defect held. A relaxation stops, often at its first step in the second functional, once it is predicted to gain under 4 meV more in the first or 8 meV in the second, and that gain is counted. One that runs out of steps may have up to 50 meV left. The size correction (after Kumagai and Oba) uses a static permittivity of 13 to 31 by axis.", "The remaining notes are on the crystal's structure and ground state.", "The gap in r²SCAN is typically 20 to 30% too narrow, by our tests."], "values": {"host_band_gap_eV": 1.87, "stable_charges": [0, -2], "further_charges_may_be_stable": true, "transition_levels": [{"charges": "0/-2", "above_valence_band_eV": 1.37, "below_conduction_band_eV": 0.5}]}, "structure": {"cell": {"a": 7.924, "b": 10.906, "c": 4.787, "beta": 115.23}, "sites": [["Zn", "8f", 0.1433, 0.1192, 0.4662], ["W", "4e", 0, 0.6029, 0.25], ["O", "8f", 0.1522, 0.4502, 0.1577], ["O", "8f", 0.1512, 0.2948, 0.676]], "relaxed_in": "r²SCAN", "starting_structure": "a calculated one from the Open Quantum Materials Database"}, "ground_state": {"method": "r²SCAN", "program": "our DFT code", "energy_above_hull_meV_per_atom": 92, "magnetic_order": "none"}, "notes_on_the_results": {"notes": ["VASP then ran HSE06 on three of the defect's structures and on the perfect cell, with the atoms held. Those are the states that were stable in r²SCAN or might become so, and the hybrid hasn't tested any other charge. The valence-band top is the perfect cell's highest level, moved by r²SCAN's step from its k-point to the true top, and the gap of 1.9 eV is HSE06's by our DFT code. These values leave out spin–orbit coupling, which narrows the ground state's gap by 0.05 eV.", "As the Fermi level rises through the gap, the defect's charge goes from 0 to −2. (0/−2) lies 1.37 eV above the valence-band top and 0.50 eV below the conduction-band bottom. It takes more than one electron at once, but there the charge −1 lies 0.06 eV higher, so near that a negative U isn't shown. No positive state was found to be stable in the gap.", "Counting from the valence-band top, the study from r²SCAN's energies, in the same gap, has (0/−2) at 1.21 eV.", "At a charge of −2, it has 3 O at 2.03 to 2.35 Å and 1 Zn at 2.46 Å, where W had 4 O at 1.78 to 1.90 Å (of which 2 O are now 3.01 to 3.37 Å away), and lies 1.3 Å off the site, and one O atom has moved 2.5 Å away from the defect's site. At a charge of 0, it has 4 O at 1.96 to 2.14 Å, where W had 4 O at 1.78 to 1.90 Å (of which 1 O is now 3.75 Å away), and lies 1.7 Å off the site, and one O atom has moved 2.1 Å away from the defect's site.", "No run was made at a positive charge, since the search stops where PBEsol shows no level of the defect's own for more holes, so such a state isn't ruled out.", "No charge more negative than −2 was calculated, though it may reach one, so a level may be missing. This Zn has four valence electrons fewer than the W that it replaces, so the defect could take electrons as far as a charge of −4, and may well have further acceptor levels. This Zn has no valence electron left to give once the defect's charge is −2, so at 0 the further holes are on the host's atoms. Only the nearest neighbours are listed, so longer bonds may be left out."], "on_the_method": {"known_error": "This sort of defect wasn't checked systematically, but donors' levels deeper than 0.1 eV were 0.3 eV from measured ones on average, and anion vacancies' 0.5 eV."}}, "run_times": {"this_property": ["Our DFT code, r²SCAN single point (14 atoms, 60 k-points): 7 s on 4 vCPUs (AMD EPYC).", "Our DFT code, HSE06 single point with band energies (14 atoms, 90 k-points, bands at 4 k-points): 2.4 min on 16 vCPUs (AMD EPYC).", "Our DFT code, r²SCAN single point with band energies (14 atoms, 96 k-points, bands at 4 k-points): 11 s on 4 vCPUs (AMD EPYC).", "Our DFT code, r²SCAN DFPT Γ-point phonons, permittivity and Born charges with their ground state (14 atoms, 144 k-points, further k-points of its own for the field's response): 2.7 min on 16 vCPUs (AMD EPYC).", "pydefect, finite-size charge corrections, 11 runs: 2 s each on 4 vCPUs (AMD EPYC), summing to 22 s.", "Its runs, timed or not, include those on the perfect crystal, and the semilocal search for the defect's structures."]}}